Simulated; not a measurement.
{"formula": "Sc2TiZn", "space_group": "P4/mmm", "property": "altermagnetism and spin splitting", "method": {"name": "r²SCAN", "program": "dft", "known_error": "Its classing of a given order agreed with a second analysis for all 137 antiferromagnets in our tests, so it is as sure as the calculated order and structure."}, "notes": ["In the calculated order, spins are opposed in all of the Ti–Ti pairs at 3.19 Å and in none at 4.51 Å. The real crystal's pattern can be another.", "The remaining notes are on the crystal's structure and ground state.", "r²SCAN can give a metal moments that are too large, or that the real one lacks, and can choose the wrong order."], "structure": {"cell": {"a": 3.191, "c": 7.827}, "sites": [["Sc", "2g", 0, 0, 0.2654], ["Ti", "1c", 0.5, 0.5, 0], ["Zn", "1d", 0.5, 0.5, 0.5]], "relaxed_in": "r²SCAN", "starting_structure": "a calculated one from the Alexandria database"}, "values": {"is_altermagnet": false, "largest_spin_moment_within_a_sphere_μB": 1.21}, "ground_state": {"method": "r²SCAN", "program": "dft", "energy_above_hull_meV_per_atom": 68, "magnetic_order": "antiferromagnetic"}, "notes_on_the_results": {"notes": ["It isn't an altermagnet, since a translation takes one spin's atoms to the other's, which makes the two spins' bands the same at every k-point. None of the orders that were searched is one."]}}